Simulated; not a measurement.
{"formula": "ScNiRuZn", "space_group": "F-43m", "property": "plasma frequency and Fermi velocity", "method": {"name": "r²SCAN", "program": "The DFT code and BoltzTraP2 26.3.1", "known_error": "In our tests on 28 metals, its plasma frequencies missed the measured ones by 13% in the median and were mostly too high, most of all in the magnets Fe and FeSn, at 1.7 and 2.6 times the measured."}, "notes": ["BoltzTraP2 interpolated the bands from 286 irreducible k-points. The sums over the Fermi surface are at 300 K, without spin–orbit coupling. The plasma frequency is Drude's, unscreened. All electrons are taken to have one mean free path λ, which isn't calculated. Correlations that make electrons heavier are left out."], "structure": {"cell": {"a": 6.089}, "sites": [["Sc", "4a", 0, 0, 0], ["Ni", "4c", 0.25, 0.25, 0.25], ["Ru", "4d", 0.75, 0.75, 0.75], ["Zn", "4b", 0.5, 0.5, 0.5]], "relaxed_in": "r²SCAN", "starting_structure": "a calculated one from the Open Quantum Materials Database"}, "values": {"plasma_frequency_eV": 5.05, "rms_fermi_velocity_1e5_m_per_s": 4.65, "resistivity_times_mean_free_path_1e-16_ohm_m2": 9.22}, "ground_state": {"method": "r²SCAN", "program": "dft", "energy_above_hull_meV_per_atom": 98, "magnetic_order": "none"}, "notes_on_the_results": {"notes": ["On their own k-mesh, these sums have 0.64 states per eV and atom at the Fermi level."]}, "run_times": {"this_property": ["r²SCAN single point with band energies, 5 runs (4 atoms, 9×9×9 k-mesh): from 8 s (bands at 56 k-points) to 32 s (bands at 320 k-points) on 4 vCPUs (Intel Xeon), summing to 98 s.", "BoltzTraP2, band interpolation and Boltzmann transport, 3 runs (4 atoms, 3 bands): from 7 s (286 irreducible k-points) to 9 s (56 irreducible k-points) on 4 vCPUs (AMD EPYC), summing to 24 s.", "Together these used 8.1 vCPU-minutes."]}}